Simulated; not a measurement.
{"formula": "Yb2CoIrO6", "space_group": "C2/m", "property": "relaxed structure and formation energy", "method": {"name": "r²SCAN+U (U = 2.3 eV on Co)", "program": "our DFT code", "known_error": "On oxides and halides with a U in our tests, it missed measured formation enthalpies by 0.03 eV per atom and volumes by 1% on average."}, "notes": ["DFT took every step of the relaxation. No distortion of lower symmetry was looked for, except any that an order of spins or orbitals brings, so the crystal may be unstable against one.", "The values with spin–orbit coupling rest on a further run, with no atom moved and the spins started along c. All the others leave it out. In our tests on six compounds, our DFT code and VASP differed by 0.01 eV per atom on average in the coupling's effect on the formation energy.", "The hull is built from a list of measured and predicted phases of these elements, in the same method. Most of those were relaxed by a learned potential and then loosely by DFT, which in a few left the potential's cell as it was.", "The energies of the metals with a U, and of O₂, F₂ and Cl₂, each have a shift that is fitted to measured formation enthalpies.", "The states at the Fermi level are averaged over about 0.1 eV.", "A label such as O1 counts that element's sites, in the structure's order.", "The formation energy is relative to fcc Yb, Co's fitted energy, fcc Ir and O₂'s fitted energy.", "r²SCAN binds trivalent Yb too weakly, by about 0.6 eV for each Yb atom beyond its usual error, and divalent YbCl₂ by 0.4, in our tests against measurement. It also puts Yb's filled 4f levels too high, which narrows the gap of a compound of divalent Yb or closes it.", "The magnetic orders were compared without spin–orbit coupling, which is strong on Ir, and can change which is lowest.", "r²SCAN+U can choose the wrong magnetic order, or give one to a crystal that really has none."], "caution": "Some of these results are doubtful; see the notes after them.", "structure": {"cell": {"a": 9.65, "b": 5.331, "c": 5.43, "beta": 123.98}, "sites": [["Yb", "4i", 0.2466, 0, 0.7174], ["Co", "2a", 0, 0, 0], ["Ir", "2d", 0, 0.5, 0.5], ["O", "4i", 0.2665, 0, 0.1437], ["O", "8j", 0.0752, 0.2518, 0.3238]], "relaxed_in": "r²SCAN+U (U = 2.3 eV on Co)", "before_relaxation": {"source": "a calculated one from the Alexandria database", "space_group": "C2/m", "cell": {"a": 9.391, "b": 5.446, "c": 5.482, "beta": 125.02}, "sites": [["Yb", "4i", 0.2487, 0, 0.7269], ["Co", "2a", 0, 0, 0], ["Ir", "2d", 0, 0.5, 0.5], ["O", "4i", 0.2572, 0, 0.1525], ["O", "8j", 0.0596, 0.2523, 0.315]]}}, "values": {"formation_energy_eV_per_atom": -2.244, "energy_above_hull_meV_per_atom": 113, "band_gap_eV": 0.0, "states_at_fermi_level_per_eV_per_atom": 0.71, "unenhanced_sommerfeld_coefficient_mJ_per_K2_per_mol_of_atoms": 1.68, "density_g_per_cm3": 9.94, "volume_Å3_per_atom": 11.58, "magnetic_order": "ferrimagnetic", "kind_of_order_is_decided_in_this_method": true, "net_moment_μB_per_formula_unit": 0.0, "formation_energy_with_spin_orbit_eV_per_atom": -2.276, "band_gap_with_spin_orbit_eV": 0.0, "states_at_fermi_level_with_spin_orbit_per_eV_per_atom": 0.75, "dimensions_of_bonding": 3, "is_polar": false, "nearest_neighbours_Å": {"Ir–O": 1.99, "Co–O": 2.0, "Yb–O": 2.21}, "neighbours": {"Yb": "7 O (5 at 2.21 to 2.28 and 2 at 2.79 Å) [5 more O at 3.23 to 3.31 Å]", "Co": "6 O (4 at 2.00 and 2 at 2.23 Å) [CoO₆ octahedron, uneven bonds, angles 84 to 96°]", "Ir": "6 O at 1.99 Å [IrO₆ octahedron, angles 83 to 97°]", "O1": "1 Ir at 1.99 Å, 3 Yb (1 at 2.21 and 2 at 2.79 Å) and 1 Co at 2.23 Å", "O2": "1 Ir at 1.99 Å, 1 Co at 2.00 Å (Ir–O–Co 145°) and 2 Yb at 2.27 and 2.28 Å"}, "shortest_distances_of_other_pairs_Å": {"Yb–Co": 3.24, "Yb–Ir": 3.26, "Yb–Yb": 3.59, "Co–Ir": 3.8}, "lowest_mixture_of_other_formulas": [{"formula": "Yb2Ir2O7", "space_group": "Fd-3m", "share_of_atoms": 0.458, "formation_energy_eV_per_atom": -2.212, "structure_is_by_analogy": true}, {"formula": "Yb2O3", "space_group": "Ia-3", "share_of_atoms": 0.292, "formation_energy_eV_per_atom": -3.558, "structure_is_from": "the Materials Project"}, {"formula": "Co3O4", "space_group": "Fd-3m", "share_of_atoms": 0.233, "formation_energy_eV_per_atom": -1.309, "structure_is_from": "the Materials Project"}, {"formula": "Ir", "share_of_atoms": 0.017}], "energy_above_that_mixture_meV_per_atom": 113}, "notes_on_the_results": {"notes": ["Through its 7 O, Yb shares edges with 4 Yb, 3 Co and 3 Ir, and corners with 2 Yb, 1 Co and 1 Ir. Through its 6 O, Co shares edges with 6 Yb, and corners with 2 Yb and 6 Ir. Through its 6 O, Ir shares edges with 6 Yb, and corners with 2 Yb and 6 Co.", "Started from a learned potential's guess instead, DFT relaxes the crystal into another form, which isn't clearly lower.", "Another structure of this formula, one built by analogy with a form of Ca₂CoIrO₆, in space group P2_1/c, is not calculated here, and lies about 105 meV per atom below the crystal by learned potentials' estimate. Such an estimate is often off by about 20 meV per atom. That structure is listed with 20 atoms in its primitive cell. The estimate rests on a structure that a learned potential relaxed, and DFT didn't.", "Occupations of the d shells' natural orbitals, out of 1 for each spin, with U = 2.3 eV on Co: Co, majority 1.00, 0.99 × 2, 0.98, 0.96 and minority 0.99, 0.98, 0.18, 0.10, 0.07.", "The electrons with a U may settle in several states, and this is the lowest that a search found in this cell.", "The crystal comes out as a metal with its U, which suits insulators: a U favours moments, and an order of charges or orbitals that would open a gap can be missed."]}, "run_times": {"relaxation_and_ground_state": ["The learned potential PET-OMat, first guess at the structure, which DFT may not use (10 atoms): 7 s on 4 vCPUs (AMD EPYC).", "Our DFT code, r²SCAN+U single point, 24 runs (10 atoms): from 44 s (240 k-points, light settings) to 7.1 min (6×6×6 k-mesh, spin-polarised, light settings) on 4 vCPUs, summing to 89 min.", "Our DFT code, r²SCAN+U single point, 29 runs (spin-polarised): from 35 s (20 atoms, 120 k-points, light settings) to 12 min (20 atoms, 144 k-points, light settings) on 16 vCPUs, summing to 1.9 h.", "Our DFT code, r²SCAN+U single point, 4 runs (20 atoms, spin-polarised): from 14 min to 21 min (both of those: 420 k-points) on 32 vCPUs (Intel Xeon), summing to 71 min.", "Our DFT code, r²SCAN+U relaxation, 10 runs (10 atoms): from 91 s (5×5×5 k-mesh, spin-polarised, 7 steps) to 13 min (300 k-points, spin-polarised, 10 steps) on 16 vCPUs, summing to 52 min.", "Our DFT code, r²SCAN+U relaxation, 3 runs (20 atoms, spin-polarised): from 30 min (192 k-points, 7 steps) to 54 min (168 k-points, 11 steps) on 32 vCPUs (Intel Xeon), summing to 1.9 h.", "Our DFT code, r²SCAN+U search for the lowest filling of the orbitals, 3 runs (10 atoms, 3×3×3 k-mesh, spin-polarised, light settings): 32 to 89 s each on 4 vCPUs (Intel Xeon), summing to 3.0 min.", "Our DFT code, r²SCAN+U relaxation, with its SCF unconverged, 4 runs (spin-polarised): from 3.2 min (10 atoms, 300 k-points, 3 steps) to 6.2 min (20 atoms, 168 k-points) on 16 vCPUs (Intel Xeon), summing to 18 min.", "Our DFT code, r²SCAN+U single point, with its SCF unconverged, 2 runs (20 atoms, spin-polarised): 8.9 min (450 k-points) and 9.0 min (420 k-points) on 16 vCPUs (Intel Xeon).", "Our DFT code, r²SCAN+U single point with band energies, 3 runs (10 atoms, 720 k-points, spin-polarised): from 3.4 min (bands at 30 k-points) to 4.3 min (bands at 542 k-points) on 16 vCPUs (Intel Xeon), summing to 11 min.", "Our DFT code, r²SCAN+U single point with density of states (10 atoms, 162 k-points, 1,296-point k-mesh for the density of states, spin-polarised): 3.9 min on 16 vCPUs (Intel Xeon).", "Our DFT code, r²SCAN+U+SOC single point with density of states (10 atoms, 162 k-points, 1,296-point k-mesh for the density of states): 4.4 min on 16 vCPUs (Intel Xeon).", "Together these used 165 vCPU-hours."]}}